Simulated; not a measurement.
{"formula": "Pd6AgSn", "space_group": "P4/mmm", "property": "plasma frequency and Fermi velocity", "method": {"name": "r²SCAN", "program": "The DFT code and BoltzTraP2 26.3.1", "known_error": "In our tests on 28 metals, its plasma frequencies missed the measured ones by 13% in the median and were mostly too high, most of all in the magnets Fe and FeSn, at 1.7 and 2.6 times the measured."}, "notes": ["BoltzTraP2 interpolated the bands from 2601 irreducible k-points. The sums over the Fermi surface are at 300 K, without spin–orbit coupling. The plasma frequency is Drude's, unscreened. All electrons are taken to have one mean free path λ, which isn't calculated. Correlations that make electrons heavier are left out."], "values": {"plasma_frequency_eV": 5.09, "rms_fermi_velocity_1e5_m_per_s": 4.72, "resistivity_times_mean_free_path_1e-16_ohm_m2": 10.1, "lowest_plasma_frequency_eV": 4.98, "highest_plasma_frequency_eV": 5.32, "resistivity_times_mean_free_path_along_best_axis_1e-16_ohm_m2": 8.9, "resistivity_times_mean_free_path_along_worst_axis_1e-16_ohm_m2": 10.9}, "structure": {"cell": {"a": 4.063, "c": 7.628}, "sites": [["Pd", "1a", 0, 0, 0], ["Pd", "1b", 0, 0, 0.5], ["Pd", "4i", 0, 0.5, 0.2525], ["Ag", "1c", 0.5, 0.5, 0], ["Sn", "1d", 0.5, 0.5, 0.5]], "relaxed_in": "r²SCAN", "starting_structure": "a calculated one from the Alexandria database"}, "ground_state": {"method": "r²SCAN", "program": "dft", "energy_above_hull_meV_per_atom": 30, "magnetic_order": "none"}, "notes_on_the_results": {"notes": ["The plasma frequency is 4.98 eV in the ab plane and 5.32 along c, with a root mean square of 5.09. On their own k-mesh, these sums have 0.70 states per eV and atom at the Fermi level.", "The resistivity times λ is 10.9 × 10⁻¹⁶ Ω m² in the ab plane and 8.90 along c, with a harmonic mean of 10.1."]}, "run_times": {"this_property": ["r²SCAN single point with band energies, 2 runs (8 atoms, 384 k-points): 24 s (bands at 72 k-points) and 33 s (bands at 160 k-points) on 4 vCPUs (Intel Xeon).", "r²SCAN single point with band energies, 9 runs (8 atoms, 384 k-points): from 9 s (bands at 400 k-points) to 17 s (bands at 867 k-points) on 16 vCPUs (AMD EPYC), summing to 2.1 min.", "BoltzTraP2, band interpolation and Boltzmann transport, 5 runs (8 atoms, 7 bands): from 9 s (160 irreducible k-points) to 51 s (2,601 irreducible k-points) on 4 vCPUs, summing to 92 s.", "Together these used 44 vCPU-minutes."]}}